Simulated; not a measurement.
{"formula": "NaPbSI", "space_group": "R3m", "property": "Bader charges", "method": {"name": "r²SCAN+rVV10, with Bader's analysis of the density", "program": "our DFT code", "known_error": "In our tests on over 100 crystals, our DFT code's and VASP's mean charges of an element differed by 0.01 e in the median, and by about 0.3 e at most, in perchlorates, where our DFT code's match a calculation with all the electrons."}, "notes": ["A Bader charge is not an oxidation state: in a salt it's usually smaller, and in an alloy it also counts how the atoms share the space.", "Our own script averages the atoms' charges, and gives any maximum of the density on a bond between two like atoms of a non-metal or metalloid to those atoms.", "The values leave out spin–orbit coupling.", "The remaining notes are on the crystal's structure and ground state.", "Without spin–orbit coupling, the gap in r²SCAN+rVV10 of a halide of Tl or Pb is typically about 10% too narrow.", "With spin–orbit coupling a gap in r²SCAN+rVV10 is usually too narrow, so it needn't be nearer the real one than the gap without."], "structure": {"cell": {"a": 4.256, "c": 22.361}, "sites": [["Na", "3a", 0, 0, 0], ["Pb", "3a", 0, 0, 0.4699], ["S", "3a", 0, 0, 0.7385], ["I", "3a", 0, 0, 0.2438]], "relaxed_in": "r²SCAN+rVV10", "starting_structure": "a calculated one from the Alexandria database"}, "values": {"mean_charges_e": {"Na": 0.86, "Pb": 1.02, "S": -1.17, "I": -0.7}, "mean_basin_volumes_Å3": {"Na": 9.7, "Pb": 26.2, "S": 34.4, "I": 46.7}}, "ground_state": {"method": "r²SCAN+rVV10", "program": "our DFT code", "energy_above_hull_meV_per_atom": 48, "magnetic_order": "none"}, "run_times": {"this_property": ["Our DFT code, r²SCAN+rVV10 single point with Bader charges (4 atoms, 392 k-points): 14 s on 4 vCPUs (Intel Xeon)."]}}